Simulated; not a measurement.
{"formula": "Sc4AuAl12", "space_group": "Im-3m", "property": "orbital make-up of the electronic states", "method": {"name": "r²SCAN, with Löwdin's projections of the states", "program": "our DFT code", "known_error": "In our tests on 61 crystals, our DFT code and VASP agreed within 0.05 eV on a centre and 1 point on a share nine times in ten, but another choice of orbitals often changes a share by 10 to 60% of itself, and typically moves a centre by 0.1 eV, or by 0.3 for an early metal's d and 0.7 for a metal's p."}, "notes": ["Our DFT code projects the states on free atoms' orbitals, made orthogonal by Löwdin's method, and our own script averages over energy, so counts and shares are approximate.", "A shell's centre is the mean energy of the middle 80% of its filled states, over all its element's atoms, and its marks are the means around their 10% and 90% points. Its count includes its share of the bonds, so a formally empty shell has one too.", "Energies are from the Fermi level, and states are counted down to −12 eV, or −17 for Sc 3d and Al 3p. A shell may have gaps between its marks, so its centre is a mean and needn't be a level. Weight in a distant band can pull a mark far out, and the centre too.", "Densities of states are of both spins, and are converged to about 5%, except beside narrow peaks and in dips. Those at the Fermi level are averaged over about 0.1 eV, so beside a steep edge they take in its tail.", "The rest of the states lies in shells that aren't named, such as most elements' outer s, or in no orbital, as between the atoms. Most metals' empty p shells aren't projected on, so their neighbours' counts and shares take in part of that weight.", "The d shell of Sc is wide enough to take in part of the neighbours' states, so its weight in the filled states and at the Fermi level can be too high.", "These states are calculated without spin–orbit coupling, which would split Au 5d."], "structure": {"cell": {"a": 8.418}, "sites": [["Sc", "8c", 0.25, 0.25, 0.25], ["Au", "2a", 0, 0, 0], ["Al", "12d", 0.25, 0, 0.5], ["Al", "12e", 0.2987, 0, 0]], "relaxed_in": "r²SCAN", "starting_structure": "a calculated one from the Alexandria database"}, "values": {"filled_shells": {"Sc 3d": {"electrons_per_atom": 2.1, "centre_eV": -2.09, "lower_mark_eV": -5.4, "upper_mark_eV": -0.4}, "Au 5d": {"electrons_per_atom": 9.5, "centre_eV": -6.79, "lower_mark_eV": -7.5, "upper_mark_eV": -5.4}, "Al 3p": {"electrons_per_atom": 2.3, "centre_eV": -3.84, "lower_mark_eV": -8.0, "upper_mark_eV": -1.1}}, "states_at_the_fermi_level_per_eV_per_atom": 0.34, "mean_states_per_eV_per_atom_in_ranges_from_the_fermi_level": {"−1.5 to 0 eV": 0.34, "−0.3 to 0 eV": 0.27, "0 to 0.3 eV": 0.39, "0 to 1.5 eV": 0.52}, "shares_at_the_fermi_level_percent": {"Sc 3d": 45, "Al 3p": 36, "Au 5d": 1, "the rest": 18}, "states_at_the_fermi_level_per_eV_per_atom_of_its_element": {"Sc 3d": 0.65, "Au 5d": 0.072, "Al 3p": 0.17}}, "ground_state": {"method": "r²SCAN", "program": "our DFT code", "energy_above_hull_meV_per_atom": 64, "magnetic_order": "none"}, "notes_on_the_results": {"notes": ["Within 1.5 eV of the Fermi level the density of states, per eV and atom and averaged over about 0.1 eV, is highest (0.82) at +1.40 eV. Within 1.5 eV of the Fermi level it is lowest (0.23) at −0.25 eV."]}, "run_times": {"this_property": ["Our DFT code, r²SCAN single point with density of states (17 atoms, 6×6×6 k-mesh, 11×11×11 k-mesh for the density of states): 10 s on 16 vCPUs (AMD EPYC)."]}}